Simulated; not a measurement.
{"formula": "Bi2(SeO3)2(SeO4)", "space_group": "C2/c", "property": "phonon spectrum", "method": {"name": "harmonic phonons by finite displacements in r²SCAN", "program": "The DFT code for the forces and phonopy 4.13 for the interpolation, with our own scripts for the force constants and sums", "known_error": "In our tests of r²SCAN on insulators without moments, the highest optical frequency at Γ, without any longitudinal shift, was typically 1.3% from the measured one (91 crystals) and the entropy at 298 K 1.2% (62), with nine in ten within about 6 and 4%, but one soft polar mode was 30% too low."}, "notes": ["The force constants are from frozen waves at 6 distinct wavevectors, on a superlattice that is at least 15 Å across.", "The LO–TO splitting is from Born charges and ε∞ found by perturbation theory with r²SCAN.", "The optical frequencies at Γ are without the shift of the longitudinal modes.", "The sums over the modes are given whether or not the crystal survives to each temperature, and leave out anharmonicity and thermal expansion.", "An instability between the calculated wavevectors could be missed, as could a weak one to a uniform strain.", "The Debye temperature is that of a Debye spectrum with the same mean frequency, and can lie far from the usual one, which rests on the sound waves.", "The dispersion's lines are in the reciprocal axes of the conventional cell, and run from Γ up to the wave that doubles the primitive cell. A point with * is interpolated, which is least sure for the lowest branches, and can make a real mode imaginary. At ζ = 0 the longitudinal modes have their shift for that direction.", "Wavevectors q are in the reciprocal axes of the conventional cell.", "The vibrations are calculated without spin–orbit coupling, which can shift them with such heavy atoms.", "The remaining notes are on the crystal's structure and ground state.", "With spin–orbit coupling a gap in r²SCAN is usually too narrow, so it needn't be nearer the real one than the gap without."], "caution": "The crystal's structure or ground state is in some doubt; see the notes after the results.", "values": {"has_imaginary_modes": false, "highest_frequency_cm-1": 914, "optical_frequencies_at_gamma_cm-1": [45, 47, 48, 52, 55, 61, 69, 70, 71, 84, 86, 88, 91, 99, 103, 108, 110, 112, 118, 123, 126, 136, 137, 139, 149, 151, 152, 158, 162, 164, 168, 176, 181, 190, 191, 203, 205, 230, 242, 244, 254, 254, 264, 268, 271, 279, 283, 353, 360, 367, 372, 377, 384, 391, 394, 398, 401, 404, 406, 414, 423, 440, 456, 462, 465, 475, 488, 589, 598, 619, 659, 682, 697, 710, 743, 799, 804, 811, 812, 834, 837, 840, 850, 851, 853, 877, 879], "highest_longitudinal_frequency_at_gamma_cm-1": 914, "frequencies_at_zone_boundary_cm-1": {"q = (1, 0, 0)": [24, 32, 39, 44, 46, 55, 56, 56, 59, 61, 62, 65, 74, 85, 88, 96, 104, 111, 114, 115, 118, 121, 122, 135, 137, 140, 143, 144, 153, 155, 158, 161, 169, 171, 174, 182, 184, 189, 211, 211, 227, 241, 242, 254, 254, 263, 271, 276, 283, 283, 348, 364, 377, 379, 385, 386, 388, 391, 395, 398, 403, 409, 422, 432, 454, 455, 462, 471, 474, 499, 588, 603, 618, 660, 681, 698, 727, 740, 802, 806, 808, 818, 835, 840, 841, 850, 852, 857, 877, 913], "q = (1/2, 1/2, 0)": [28, 29, 36, 37, 50, 50, 52, 55, 67, 69, 74, 78, 80, 82, 88, 90, 92, 92, 110, 111, 117, 121, 127, 139, 140, 143, 143, 144, 152, 152, 154, 159, 163, 172, 178, 179, 189, 198, 208, 208, 232, 237, 248, 249, 265, 265, 269, 274, 280, 286, 352, 362, 371, 373, 383, 391, 391, 393, 399, 401, 404, 410, 417, 428, 446, 453, 467, 467, 474, 474, 607, 612, 647, 671, 691, 695, 727, 732, 798, 804, 812, 822, 832, 840, 845, 847, 850, 867, 868, 897], "q = (1/2, 1/2, 1/2)": [32, 33, 39, 39, 49, 49, 54, 56, 59, 62, 70, 74, 78, 83, 91, 95, 99, 103, 111, 112, 120, 121, 129, 130, 137, 140, 142, 143, 149, 154, 155, 162, 163, 165, 183, 187, 191, 196, 196, 198, 238, 244, 247, 253, 255, 255, 264, 267, 283, 284, 354, 356, 374, 377, 380, 392, 394, 395, 401, 403, 404, 408, 421, 426, 447, 451, 469, 471, 476, 479, 613, 620, 631, 633, 690, 691, 737, 750, 807, 808, 814, 815, 838, 839, 848, 851, 851, 853, 879, 889], "q = (1, 0, 1/2)": [38, 38, 44, 44, 49, 49, 56, 56, 65, 65, 76, 76, 80, 80, 90, 90, 105, 105, 115, 115, 118, 118, 122, 122, 137, 137, 146, 146, 150, 150, 157, 157, 168, 168, 187, 187, 193, 193, 194, 194, 238, 238, 251, 251, 254, 254, 268, 268, 283, 283, 356, 356, 375, 375, 378, 378, 398, 398, 402, 402, 406, 406, 421, 421, 450, 450, 467, 467, 488, 488, 593, 593, 641, 641, 692, 692, 742, 742, 805, 805, 811, 811, 837, 837, 847, 847, 864, 864, 884, 884], "q = (0, 0, 1/2)": [38, 38, 44, 44, 53, 53, 56, 56, 64, 64, 74, 74, 78, 78, 94, 94, 98, 98, 115, 115, 121, 121, 126, 126, 137, 137, 144, 144, 149, 149, 154, 154, 171, 171, 187, 187, 187, 187, 199, 199, 240, 240, 251, 251, 253, 253, 267, 267, 284, 284, 354, 354, 384, 384, 389, 389, 392, 392, 398, 398, 405, 405, 424, 424, 456, 456, 469, 469, 482, 482, 594, 594, 639, 639, 691, 691, 759, 759, 806, 806, 811, 811, 838, 838, 849, 849, 856, 856, 887, 887]}, "dispersion_cm-1": {"(ζ, 0, 0)": {"ζ = 0": [0, 0, 0, 45, 47, 49, 52, 55, 61, 70, 70, 71, 84, 86, 88, 91, 99, 108, 108, 110, 118, 118, 126, 136, 137, 139, 146, 149, 151, 158, 162, 164, 165, 176, 181, 181, 190, 191, 203, 208, 233, 242, 244, 254, 256, 264, 268, 271, 279, 283, 353, 360, 372, 377, 383, 387, 391, 394, 398, 401, 405, 406, 414, 423, 456, 462, 465, 466, 475, 499, 589, 601, 619, 659, 682, 697, 726, 743, 804, 806, 811, 812, 834, 840, 842, 850, 851, 853, 877, 914], "ζ = 1/2*": [14, 21, 34, 41, 48, 49, 53, 54, 60, 63, 66, 71, 80, 84, 86, 92, 106, 108, 111, 112, 118, 118, 125, 132, 140, 141, 145, 148, 151, 155, 160, 164, 166, 173, 177, 182, 187, 190, 206, 211, 230, 242, 243, 254, 255, 263, 269, 274, 281, 283, 350, 363, 373, 377, 384, 387, 389, 395, 398, 398, 402, 410, 417, 427, 455, 459, 462, 470, 475, 499, 588, 602, 619, 660, 681, 697, 726, 741, 803, 806, 809, 816, 834, 840, 841, 850, 852, 855, 877, 914], "ζ = 1": [24, 32, 39, 44, 46, 55, 56, 56, 59, 61, 62, 65, 74, 85, 88, 96, 104, 111, 114, 115, 118, 121, 122, 135, 137, 140, 143, 144, 153, 155, 158, 161, 169, 171, 174, 182, 184, 189, 211, 211, 227, 241, 242, 254, 254, 263, 271, 276, 283, 283, 348, 364, 377, 379, 385, 386, 388, 391, 395, 398, 403, 409, 422, 432, 454, 455, 462, 471, 474, 499, 588, 603, 618, 660, 681, 698, 727, 740, 802, 806, 808, 818, 835, 840, 841, 850, 852, 857, 877, 913]}, "(0, ζ, 0)": {"ζ = 0": [0, 0, 0, 45, 47, 48, 52, 55, 61, 69, 71, 72, 84, 86, 88, 91, 103, 108, 110, 112, 114, 118, 123, 126, 136, 137, 147, 149, 151, 152, 158, 164, 165, 168, 176, 182, 190, 197, 203, 205, 230, 244, 245, 254, 254, 264, 271, 274, 279, 284, 358, 360, 367, 372, 384, 385, 391, 397, 398, 401, 404, 406, 414, 427, 440, 456, 463, 465, 475, 488, 598, 619, 659, 682, 684, 697, 710, 744, 799, 804, 811, 822, 834, 837, 840, 850, 851, 876, 877, 879], "ζ = 1/2*": [11, 31, 34, 44, 50, 52, 54, 58, 60, 69, 76, 78, 79, 82, 87, 89, 92, 94, 110, 112, 120, 121, 124, 134, 142, 143, 143, 148, 148, 154, 155, 157, 163, 173, 175, 180, 188, 199, 206, 208, 230, 238, 247, 250, 264, 266, 272, 273, 278, 287, 352, 360, 374, 374, 383, 387, 390, 396, 397, 403, 404, 407, 418, 429, 444, 454, 467, 467, 473, 475, 606, 612, 647, 673, 692, 693, 728, 731, 798, 805, 812, 822, 833, 840, 845, 848, 849, 867, 872, 893], "ζ = 1": [24, 32, 39, 44, 46, 55, 56, 56, 59, 61, 62, 65, 74, 85, 88, 96, 104, 111, 114, 115, 118, 121, 122, 135, 137, 140, 143, 144, 153, 155, 158, 161, 169, 171, 174, 182, 184, 189, 211, 211, 227, 241, 242, 254, 254, 263, 271, 276, 283, 283, 348, 364, 377, 379, 385, 386, 388, 391, 395, 398, 403, 409, 422, 432, 454, 455, 462, 471, 474, 499, 588, 603, 618, 660, 681, 698, 727, 740, 802, 806, 808, 818, 835, 840, 841, 850, 852, 857, 877, 913]}, "(0, 0, ζ)": {"ζ = 0": [0, 0, 0, 45, 47, 49, 52, 55, 61, 70, 71, 76, 84, 86, 88, 91, 99, 103, 108, 110, 118, 119, 126, 132, 136, 139, 149, 151, 152, 158, 162, 163, 164, 175, 176, 181, 190, 191, 203, 209, 236, 242, 244, 254, 254, 264, 268, 271, 279, 283, 353, 360, 372, 375, 377, 391, 394, 398, 399, 401, 406, 414, 423, 430, 443, 456, 462, 465, 475, 497, 589, 602, 619, 659, 682, 697, 743, 791, 801, 804, 811, 812, 834, 840, 850, 851, 853, 855, 877, 894], "ζ = 1/4*": [22, 23, 42, 43, 48, 50, 52, 58, 59, 68, 69, 74, 80, 83, 91, 93, 99, 102, 112, 116, 117, 119, 127, 129, 136, 140, 146, 147, 151, 153, 157, 160, 168, 173, 176, 182, 190, 194, 199, 206, 235, 242, 247, 253, 253, 261, 266, 270, 281, 283, 352, 359, 375, 380, 381, 389, 396, 398, 399, 402, 403, 410, 420, 428, 449, 456, 466, 467, 476, 493, 590, 599, 625, 653, 685, 695, 747, 779, 800, 810, 810, 811, 836, 839, 849, 851, 853, 858, 881, 892], "ζ = 1/2": [38, 38, 44, 44, 53, 53, 56, 56, 64, 64, 74, 74, 78, 78, 94, 94, 98, 98, 115, 115, 121, 121, 126, 126, 137, 137, 144, 144, 149, 149, 154, 154, 171, 171, 187, 187, 187, 187, 199, 199, 240, 240, 251, 251, 253, 253, 267, 267, 284, 284, 354, 354, 384, 384, 389, 389, 392, 392, 398, 398, 405, 405, 424, 424, 456, 456, 469, 469, 482, 482, 594, 594, 639, 639, 691, 691, 759, 759, 806, 806, 811, 811, 838, 838, 849, 849, 856, 856, 887, 887]}}, "density_of_states": {"bin_width_cm-1": 50, "percent_of_modes": [6, 12, 13, 11, 5, 8, 0, 10, 7, 6, 0, 1, 3, 3, 2, 1, 9, 4, 0]}, "mean_frequency_cm-1": 343, "mean_frequency_by_element_cm-1": {"Bi": 94, "Se": 280, "O": 412}, "debye_temperature_of_the_mean_frequency_K": 658, "widest_gap_cm-1": 72, "branch_groups": [{"branches": 40, "range_cm-1": [0, 213], "kinetic_energy_percent": {"O": 44, "Bi": 28, "Se": 27}}, {"branches": 10, "range_cm-1": [227, 287], "kinetic_energy_percent": {"O": 80, "Se": 16}}, {"branches": 14, "range_cm-1": [348, 432], "kinetic_energy_percent": {"O": 88, "Se": 11}}, {"branches": 6, "range_cm-1": [440, 516], "kinetic_energy_percent": {"O": 84, "Se": 15}}, {"branches": 6, "range_cm-1": [588, 698], "kinetic_energy_percent": {"O": 83, "Se": 17}}, {"branches": 2, "range_cm-1": [710, 791], "kinetic_energy_percent": {"O": 83, "Se": 17}}, {"branches": 4, "range_cm-1": [798, 822], "kinetic_energy_percent": {"O": 89, "Se": 11}}, {"branches": 8, "range_cm-1": [832, 914], "kinetic_energy_percent": {"O": 85, "Se": 15}}], "zero_point_energy_meV_per_atom": 63.8, "vibrational_free_energy_meV_per_atom": {"50 K": 63, "100 K": 60, "200 K": 46, "298 K": 24, "600 K": -79, "1000 K": -272}, "vibrational_entropy_J_per_K_mol_atoms": {"50 K": 3.5, "100 K": 8.9, "200 K": 17.9, "298 K": 25.0, "600 K": 39.9, "1000 K": 52.0}, "isochoric_heat_capacity_J_per_K_mol_atoms": {"50 K": 5.4, "100 K": 10.3, "200 K": 16.0, "298 K": 19.2, "600 K": 23.0, "1000 K": 24.2}, "isochoric_specific_heat_at_298_K_J_per_g_K": 0.353, "mean_on_site_force_constant_N_per_m": {"Bi": 173, "Se": 645, "O": 223}, "rms_displacement_along_one_axis_at_298_K_Å": {"Bi": 0.115, "Se": 0.111, "O": 0.154}, "rms_displacement_along_one_axis_at_0_K_Å": {"Bi": 0.036, "Se": 0.04, "O": 0.069}, "rms_displacement_by_axis_at_298_K_Å": {"Bi": {"a": 0.133, "b": 0.114, "c": 0.104}, "Se": {"a": 0.113, "b": 0.116, "c": 0.106}, "O": {"a": 0.163, "b": 0.162, "c": 0.145}}}, "structure": {"cell": {"a": 15.994, "b": 7.568, "c": 8.089, "beta": 112.99}, "sites": [["Bi", "8f", 0.18, 0.1536, 0.1505], ["Se", "4e", 0, 0.8911, 0.25], ["Se", "8f", 0.1261, 0.4271, 0.4675], ["O", "8f", 0.0196, 0.2282, 0.9318], ["O", "8f", 0.0927, 0.0121, 0.305], ["O", "8f", 0.1294, 0.3747, 0.2654], ["O", "8f", 0.1914, 0.2711, 0.6112], ["O", "8f", 0.2053, 0.3995, 0.0185]], "relaxed_in": "r²SCAN", "starting_structure": "a measured one from the Crystallography Open Database"}, "ground_state": {"method": "r²SCAN", "program": "dft", "energy_above_hull_meV_per_atom": 0, "magnetic_order": "none"}, "notes_on_the_results": {"notes": ["The zone's boundary is listed only where a wave doubles the cell. The softest mode there has 51% of its kinetic energy on Bi, 25% on O and 24% on Se, and moves the atoms mostly along b. O moves furthest.", "The remaining notes are on the crystal's structure and ground state.", "The ground state's band edges weren't searched for again with spin–orbit coupling, so its gap with that may be too wide.", "Without spin–orbit coupling, a wide gap in r²SCAN of an oxide of Bi is typically within about 10% of the measured edge of absorption."]}, "run_times": {"this_property": ["r²SCAN single point (30 atoms, 32 k-points): 36 s on 4 vCPUs (Intel Xeon).", "r²SCAN single point, 207 runs: from 10 s (30 atoms, 32 k-points) to 2.1 min (60 atoms, 16 k-points) on 16 vCPUs, summing to 2.1 h.", "r²SCAN DFPT permittivity and Born charges with their ground state (30 atoms, 3×3×3 k-mesh, further k-points of its own for the field's response): 26 s on 16 vCPUs (AMD EPYC).", "phonopy, phonon spectrum and thermal properties from given force constants (30 atoms): 15 s on 4 vCPUs (AMD EPYC).", "phonopy, phonon density of states from given force constants (30 atoms): 7 s on 4 vCPUs (AMD EPYC).", "phonopy, phonon dispersion from given force constants (30 atoms): 2 s on 4 vCPUs (AMD EPYC).", "Together these used 33 vCPU-hours."]}}